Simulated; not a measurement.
{"series": "Loss of Me from BMeₙ(NMe2)₃₋ₙ as a radical, in the gas", "what_changes": "the number of Me ligands, n", "about": "These values are gathered from the members' own records, and the series may have further members that aren't given here. A pair of members is compared in the methods that have both. The methods disagree on it if two put it in opposite orders, each by more than any stated margin, and it's otherwise too close to tell if one is within that margin. Signs are counted likewise. A percentage is null where the mean size is within the margin. Agreement between methods doesn't show that they're right.", "quantities": [{"quantity": "the reaction's enthalpy at 298 K, in kJ/mol", "methods_and_checks": ["Single points, in Gaussian bases, on PBE0-D3(BJ) structures, with shared vibrational and spin–orbit terms. CCSD(T) is in a triple-zeta basis, with MP2's correction to quadruple zeta. A member may never have been made. The check that follows covers only the members that are marked as within it. On 36 measured main-group bond enthalpies (nearly all to H, halogens or alkyls, and none of them to Ga or In), ωB97M-V is off by a mean of 10 kJ/mol (3.1%), and passes the marks that were set beforehand."], "members": [{"member": "BMe(NMe2)2", "ωB97M-V": 429.2, "PBE0-D3(BJ)": 406.0, "r²SCAN-D4": 384.4, "ωB97M(2)": 425.1, "CCSD(T)": 416.7}, {"member": "BMe2(NMe2)", "ωB97M-V": 433.2, "PBE0-D3(BJ)": 413.0, "r²SCAN-D4": 390.5, "ωB97M(2)": 430.2, "CCSD(T)": 421.8}, {"member": "BMe3", "ωB97M-V": 439.2, "PBE0-D3(BJ)": 420.7, "r²SCAN-D4": 399.6, "ωB97M(2)": 437.4, "CCSD(T)": 428.7}], "agreement": {"margin": 4.0, "all methods": {"on_each_member's_sign": {"agree": 3, "disagree": 0}, "on_each_pair's_order": {"agree": 2, "disagree": 0, "too_close_to_tell": 1}}, "PBE0-D3(BJ) against ωB97M-V": {"on_each_member's_sign": {"agree": 3, "disagree": 0}, "on_each_pair's_order": {"agree": 2, "disagree": 0, "too_close_to_tell": 1}, "mean_difference": -20.6, "mean_absolute_difference_as_percent_of_the_mean_size": 4.8, "mean_absolute_difference_in_changes_between_members_as_percent_of_their_mean_size": 47.0}, "r²SCAN-D4 against ωB97M-V": {"on_each_member's_sign": {"agree": 3, "disagree": 0}, "on_each_pair's_order": {"agree": 2, "disagree": 0, "too_close_to_tell": 1}, "mean_difference": -42.4, "mean_absolute_difference_as_percent_of_the_mean_size": 9.8, "mean_absolute_difference_in_changes_between_members_as_percent_of_their_mean_size": 52.0}, "ωB97M(2) against ωB97M-V": {"on_each_member's_sign": {"agree": 3, "disagree": 0}, "on_each_pair's_order": {"agree": 2, "disagree": 0, "too_close_to_tell": 1}, "mean_difference": -2.97, "mean_absolute_difference_as_percent_of_the_mean_size": 0.7, "mean_absolute_difference_in_changes_between_members_as_percent_of_their_mean_size": 23.0}, "CCSD(T) against ωB97M-V": {"on_each_member's_sign": {"agree": 3, "disagree": 0}, "on_each_pair's_order": {"agree": 2, "disagree": 0, "too_close_to_tell": 1}, "mean_difference": -11.5, "mean_absolute_difference_as_percent_of_the_mean_size": 2.6, "mean_absolute_difference_in_changes_between_members_as_percent_of_their_mean_size": 20.0}}}, {"quantity": "the length of the bond that breaks, in Å", "methods_and_checks": ["Relaxed in PBE0-D3(BJ), in the DFT code. On 33 measured gas-phase bond lengths, PBE0-D3(BJ) is off by a mean of 0.009 Å (0.5%), and passes the marks that were set beforehand."], "members": [{"member": "BMe(NMe2)2", "PBE0-D3(BJ)": 1.588}, {"member": "BMe2(NMe2)", "PBE0-D3(BJ)": 1.587}, {"member": "BMe3", "PBE0-D3(BJ)": 1.568}]}]}